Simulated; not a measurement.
{"formula": "GaCr3N2", "space_group": "Cmcm", "property": "a calculation that gave no result", "of": {"calculation": "magnetocrystalline anisotropy", "settings": {"functional": "r2SCAN", "self-consistent": false}}, "method": {"name": "magnetocrystalline anisotropy, for the crystal as relaxed in r²SCAN", "program": "dft"}, "notes": ["The remaining notes are on the crystal's structure and ground state.", "r²SCAN can give a metal moments that are too large, or that the real one lacks, and can choose the wrong order."], "structure": {"cell": {"a": 2.966, "b": 4.883, "c": 17.837}, "sites": [["Ga", "4c", 0, 0.022, 0.25], ["Cr", "4a", 0, 0, 0], ["Cr", "8f", 0, 0.3095, 0.633], ["N", "8f", 0, 0.3426, 0.069]], "relaxed_in": "r²SCAN", "starting_structure": "a calculated one from the Open Quantum Materials Database"}, "ground_state": {"method": "r²SCAN", "program": "dft", "energy_above_hull_meV_per_atom": 22, "magnetic_order": "antiferromagnetic"}, "notes_on_the_results": {"notes": ["The anisotropy is not settled, since the spins' response to spin–orbit coupling comes out unstable. An unstable response may be the method's fault, or the calculated collinear order may be no minimum.", "The remaining notes are on the crystal's structure and ground state.", "The crystal's relaxation began in space group P6_3/mmc with 12 atoms in the primitive cell, and didn't keep that symmetry."]}, "run_times": {"this_calculation": ["r²SCAN single point with force-theorem magnetic anisotropy, stopped by an error, 3 runs (24 atoms, 200 k-points, spin-polarised): 77 s to 2.1 min each on 16 vCPUs, summing to 5.4 min."]}}